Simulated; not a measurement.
{"series": "dissociative adsorption, as the cover of the other sites changes (reaction: AsH₂C(CH₃)₃(g) → AsHC(CH₃)₃* + H*; crystal: Si; face: (001)-2×1 with rebonded SB steps; at two neighbouring rebonded atoms at a step's foot (bare Si and bare Si))", "what_changes": "the cover of the other sites", "about": "These values are gathered from the members' own records, and the series may have further members that aren't given here. A pair of members is compared in the methods that have both. The methods disagree on it if two put it in opposite orders, each by more than any stated margin, and it's otherwise too close to tell if one is within that margin. Signs are counted likewise. A percentage is null where the mean size is within the margin. Agreement between methods doesn't show that they're right.", "quantities": [{"quantity": "the barrier from the lowest earlier minimum on the surface to the saddle, in eV", "methods_and_checks": ["Plane-wave PAW DFT on slabs in the DFT code, with no zero-point terms. A learned potential proposed the structures, r²SCAN+rVV10 converged them, and any other method is a single point on those. This sort of step missed our check against measurements. Against 3 measured activation energies of hydrides' and HCl's sticking on Si(001) and Ge(001), with zero-point terms added and the lowest of our mechanisms for each, r²SCAN+rVV10 was off by 0.33 eV on average (98% of their mean size), and too low in each. On the same structures the error was 0.26 eV (77%) in HSE06-D3(BJ), 0.21 eV (62%) in rev-vdW-DF2, 0.19 eV (57%) in RPBE. An apparent activation energy of sticking is only a rough measure of the saddle's energy from the gas. RPBE has no dispersion term, so can put a state that dispersion binds, as it does a large adsorbed molecule, far too high. The methods' agreement is therefore also counted without it."], "members": [{"member": "H", "note": "Its own record lists a doubt.", "r²SCAN+rVV10": 0.07, "HSE06-D3(BJ)": 0.07, "rev-vdW-DF2": 0.08, "RPBE": 0.09}, {"member": "none", "note": "Its own record lists a doubt.", "r²SCAN+rVV10": 0.21, "HSE06-D3(BJ)": 0.24, "rev-vdW-DF2": 0.21, "RPBE": 0.22}], "agreement": {"margin": 0.03, "all methods but RPBE": {"on_each_member's_sign": {"agree": 2, "disagree": 0}, "on_each_pair's_order": {"agree": 1, "disagree": 0}}, "all methods": {"on_each_member's_sign": {"agree": 2, "disagree": 0}, "on_each_pair's_order": {"agree": 1, "disagree": 0}}, "HSE06-D3(BJ) against r²SCAN+rVV10": {"on_each_member's_sign": {"agree": 2, "disagree": 0}, "on_each_pair's_order": {"agree": 1, "disagree": 0}, "mean_difference": 0.015, "mean_absolute_difference_as_percent_of_the_mean_size": 10.7, "mean_absolute_difference_in_changes_between_members_as_percent_of_their_mean_size": 21.4}, "rev-vdW-DF2 against r²SCAN+rVV10": {"on_each_member's_sign": {"agree": 2, "disagree": 0}, "on_each_pair's_order": {"agree": 1, "disagree": 0}, "mean_difference": 0.005, "mean_absolute_difference_as_percent_of_the_mean_size": 3.6, "mean_absolute_difference_in_changes_between_members_as_percent_of_their_mean_size": 7.1}, "RPBE against r²SCAN+rVV10": {"on_each_member's_sign": {"agree": 2, "disagree": 0}, "on_each_pair's_order": {"agree": 1, "disagree": 0}, "mean_difference": 0.015, "mean_absolute_difference_as_percent_of_the_mean_size": 10.7, "mean_absolute_difference_in_changes_between_members_as_percent_of_their_mean_size": 7.1}}}, {"quantity": "the largest rise on the whole way from the reactants to the products, any desorption included, in eV", "methods_and_checks": ["Plane-wave PAW DFT on slabs in the DFT code, with no zero-point terms. A learned potential proposed the structures, r²SCAN+rVV10 converged them, and any other method is a single point on those. This sort of step missed our check against measurements. Against 3 measured activation energies of hydrides' and HCl's sticking on Si(001) and Ge(001), with zero-point terms added and the lowest of our mechanisms for each, r²SCAN+rVV10 was off by 0.33 eV on average (98% of their mean size), and too low in each. On the same structures the error was 0.26 eV (77%) in HSE06-D3(BJ), 0.21 eV (62%) in rev-vdW-DF2, 0.19 eV (57%) in RPBE. An apparent activation energy of sticking is only a rough measure of the saddle's energy from the gas. RPBE has no dispersion term, so can put a state that dispersion binds, as it does a large adsorbed molecule, far too high. The methods' agreement is therefore also counted without it."], "members": [{"member": "H", "note": "Its own record lists a doubt.", "r²SCAN+rVV10": 0.07, "HSE06-D3(BJ)": 0.07, "rev-vdW-DF2": 0.08, "RPBE": 0.09}, {"member": "none", "note": "Its own record lists a doubt.", "r²SCAN+rVV10": 0.21, "HSE06-D3(BJ)": 0.24, "rev-vdW-DF2": 0.21, "RPBE": 0.22}], "agreement": {"margin": 0.03, "all methods but RPBE": {"on_each_member's_sign": {"agree": 2, "disagree": 0}, "on_each_pair's_order": {"agree": 1, "disagree": 0}}, "all methods": {"on_each_member's_sign": {"agree": 2, "disagree": 0}, "on_each_pair's_order": {"agree": 1, "disagree": 0}}, "HSE06-D3(BJ) against r²SCAN+rVV10": {"on_each_member's_sign": {"agree": 2, "disagree": 0}, "on_each_pair's_order": {"agree": 1, "disagree": 0}, "mean_difference": 0.015, "mean_absolute_difference_as_percent_of_the_mean_size": 10.7, "mean_absolute_difference_in_changes_between_members_as_percent_of_their_mean_size": 21.4}, "rev-vdW-DF2 against r²SCAN+rVV10": {"on_each_member's_sign": {"agree": 2, "disagree": 0}, "on_each_pair's_order": {"agree": 1, "disagree": 0}, "mean_difference": 0.005, "mean_absolute_difference_as_percent_of_the_mean_size": 3.6, "mean_absolute_difference_in_changes_between_members_as_percent_of_their_mean_size": 7.1}, "RPBE against r²SCAN+rVV10": {"on_each_member's_sign": {"agree": 2, "disagree": 0}, "on_each_pair's_order": {"agree": 1, "disagree": 0}, "mean_difference": 0.015, "mean_absolute_difference_as_percent_of_the_mean_size": 10.7, "mean_absolute_difference_in_changes_between_members_as_percent_of_their_mean_size": 7.1}}}, {"quantity": "the saddle's energy from the gas, in eV", "methods_and_checks": ["Plane-wave PAW DFT on slabs in the DFT code, with no zero-point terms. A learned potential proposed the structures, r²SCAN+rVV10 converged them, and any other method is a single point on those. This sort of step missed our check against measurements. Against 3 measured activation energies of hydrides' and HCl's sticking on Si(001) and Ge(001), with zero-point terms added and the lowest of our mechanisms for each, r²SCAN+rVV10 was off by 0.33 eV on average (98% of their mean size), and too low in each. On the same structures the error was 0.26 eV (77%) in HSE06-D3(BJ), 0.21 eV (62%) in rev-vdW-DF2, 0.19 eV (57%) in RPBE. An apparent activation energy of sticking is only a rough measure of the saddle's energy from the gas. RPBE has no dispersion term, so can put a state that dispersion binds, as it does a large adsorbed molecule, far too high. The methods' agreement is therefore also counted without it."], "members": [{"member": "H", "note": "Its own record lists a doubt.", "r²SCAN+rVV10": -1.2, "HSE06-D3(BJ)": -1.47, "rev-vdW-DF2": -1.26, "RPBE": -0.36}, {"member": "none", "note": "Its own record lists a doubt.", "r²SCAN+rVV10": -1.5, "HSE06-D3(BJ)": -1.73, "rev-vdW-DF2": -1.29, "RPBE": -0.38}], "agreement": {"margin": 0.03, "all methods but RPBE": {"on_each_member's_sign": {"agree": 2, "disagree": 0}, "on_each_pair's_order": {"agree": 0, "disagree": 0, "too_close_to_tell": 1}}, "all methods": {"on_each_member's_sign": {"agree": 2, "disagree": 0}, "on_each_pair's_order": {"agree": 0, "disagree": 0, "too_close_to_tell": 1}}, "HSE06-D3(BJ) against r²SCAN+rVV10": {"on_each_member's_sign": {"agree": 2, "disagree": 0}, "on_each_pair's_order": {"agree": 1, "disagree": 0}, "mean_difference": -0.25, "mean_absolute_difference_as_percent_of_the_mean_size": 18.5, "mean_absolute_difference_in_changes_between_members_as_percent_of_their_mean_size": 13.3}, "rev-vdW-DF2 against r²SCAN+rVV10": {"on_each_member's_sign": {"agree": 2, "disagree": 0}, "on_each_pair's_order": {"agree": 0, "disagree": 0, "too_close_to_tell": 1}, "mean_difference": 0.075, "mean_absolute_difference_as_percent_of_the_mean_size": 10.0, "mean_absolute_difference_in_changes_between_members_as_percent_of_their_mean_size": 90.0}, "RPBE against r²SCAN+rVV10": {"on_each_member's_sign": {"agree": 2, "disagree": 0}, "on_each_pair's_order": {"agree": 0, "disagree": 0, "too_close_to_tell": 1}, "mean_difference": 0.98, "mean_absolute_difference_as_percent_of_the_mean_size": 72.6, "mean_absolute_difference_in_changes_between_members_as_percent_of_their_mean_size": 93.3}}}, {"quantity": "the adsorption energy, in eV", "methods_and_checks": ["Plane-wave PAW DFT on slabs in the DFT code, with no zero-point terms. A learned potential proposed the structures, r²SCAN+rVV10 converged them, and any other method is a single point on those. This sort of step missed our check against measurements. Against 3 measured activation energies of hydrides' and HCl's sticking on Si(001) and Ge(001), with zero-point terms added and the lowest of our mechanisms for each, r²SCAN+rVV10 was off by 0.33 eV on average (98% of their mean size), and too low in each. On the same structures the error was 0.26 eV (77%) in HSE06-D3(BJ), 0.21 eV (62%) in rev-vdW-DF2, 0.19 eV (57%) in RPBE. An apparent activation energy of sticking is only a rough measure of the saddle's energy from the gas. RPBE has no dispersion term, so can put a state that dispersion binds, as it does a large adsorbed molecule, far too high. The methods' agreement is therefore also counted without it."], "members": [{"member": "H", "note": "Its own record lists a doubt.", "r²SCAN+rVV10": -1.27, "HSE06-D3(BJ)": -1.55, "rev-vdW-DF2": -1.34, "RPBE": -0.45}, {"member": "none", "note": "Its own record lists a doubt.", "r²SCAN+rVV10": -1.71, "HSE06-D3(BJ)": -1.98, "rev-vdW-DF2": -1.5, "RPBE": -0.6}], "agreement": {"margin": 0.03, "all methods but RPBE": {"on_each_member's_sign": {"agree": 2, "disagree": 0}, "on_each_pair's_order": {"agree": 1, "disagree": 0}}, "all methods": {"on_each_member's_sign": {"agree": 2, "disagree": 0}, "on_each_pair's_order": {"agree": 1, "disagree": 0}}, "HSE06-D3(BJ) against r²SCAN+rVV10": {"on_each_member's_sign": {"agree": 2, "disagree": 0}, "on_each_pair's_order": {"agree": 1, "disagree": 0}, "mean_difference": -0.275, "mean_absolute_difference_as_percent_of_the_mean_size": 18.5, "mean_absolute_difference_in_changes_between_members_as_percent_of_their_mean_size": 2.3}, "rev-vdW-DF2 against r²SCAN+rVV10": {"on_each_member's_sign": {"agree": 2, "disagree": 0}, "on_each_pair's_order": {"agree": 1, "disagree": 0}, "mean_difference": 0.07, "mean_absolute_difference_as_percent_of_the_mean_size": 9.4, "mean_absolute_difference_in_changes_between_members_as_percent_of_their_mean_size": 63.6}, "RPBE against r²SCAN+rVV10": {"on_each_member's_sign": {"agree": 2, "disagree": 0}, "on_each_pair's_order": {"agree": 1, "disagree": 0}, "mean_difference": 0.965, "mean_absolute_difference_as_percent_of_the_mean_size": 64.8, "mean_absolute_difference_in_changes_between_members_as_percent_of_their_mean_size": 65.9}}}, {"quantity": "the reaction energy, in eV", "methods_and_checks": ["Plane-wave PAW DFT on slabs in the DFT code, with no zero-point terms. A learned potential proposed the structures, r²SCAN+rVV10 converged them, and any other method is a single point on those. This sort of step missed our check against measurements. Against 3 measured activation energies of hydrides' and HCl's sticking on Si(001) and Ge(001), with zero-point terms added and the lowest of our mechanisms for each, r²SCAN+rVV10 was off by 0.33 eV on average (98% of their mean size), and too low in each. On the same structures the error was 0.26 eV (77%) in HSE06-D3(BJ), 0.21 eV (62%) in rev-vdW-DF2, 0.19 eV (57%) in RPBE. An apparent activation energy of sticking is only a rough measure of the saddle's energy from the gas. RPBE has no dispersion term, so can put a state that dispersion binds, as it does a large adsorbed molecule, far too high. The methods' agreement is therefore also counted without it."], "members": [{"member": "H", "note": "Its own record lists a doubt.", "r²SCAN+rVV10": -2.94, "HSE06-D3(BJ)": -3.12, "rev-vdW-DF2": -2.9, "RPBE": -1.97}, {"member": "none", "note": "Its own record lists a doubt.", "r²SCAN+rVV10": -2.99, "HSE06-D3(BJ)": -3.12, "rev-vdW-DF2": -2.69, "RPBE": -1.71}], "agreement": {"margin": 0.03, "all methods but RPBE": {"on_each_member's_sign": {"agree": 2, "disagree": 0}, "on_each_pair's_order": {"agree": 0, "disagree": 1}}, "all methods": {"on_each_member's_sign": {"agree": 2, "disagree": 0}, "on_each_pair's_order": {"agree": 0, "disagree": 1}}, "HSE06-D3(BJ) against r²SCAN+rVV10": {"on_each_member's_sign": {"agree": 2, "disagree": 0}, "on_each_pair's_order": {"agree": 0, "disagree": 0, "too_close_to_tell": 1}, "mean_difference": -0.155, "mean_absolute_difference_as_percent_of_the_mean_size": 5.2, "mean_absolute_difference_in_changes_between_members_as_percent_of_their_mean_size": 100.0}, "rev-vdW-DF2 against r²SCAN+rVV10": {"on_each_member's_sign": {"agree": 2, "disagree": 0}, "on_each_pair's_order": {"agree": 0, "disagree": 1}, "mean_difference": 0.17, "mean_absolute_difference_as_percent_of_the_mean_size": 5.7, "mean_absolute_difference_in_changes_between_members_as_percent_of_their_mean_size": 520.0}, "RPBE against r²SCAN+rVV10": {"on_each_member's_sign": {"agree": 2, "disagree": 0}, "on_each_pair's_order": {"agree": 0, "disagree": 1}, "mean_difference": 1.12, "mean_absolute_difference_as_percent_of_the_mean_size": 37.9, "mean_absolute_difference_in_changes_between_members_as_percent_of_their_mean_size": 620.0}}}]}